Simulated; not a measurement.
{"formula": "BiB3O6", "space_group": "C2", "property": "band gap", "method": {"name": "HSE06, without phonons or spin–orbit coupling, but for the values that name the coupling", "program": "dft", "known_error": "In our tests on 56 compounds of Tl, Pb or Bi, HSE06 without spin–orbit coupling missed the measured gap by 0.5 eV on average, and was usually too wide."}, "notes": ["The change that spin–orbit coupling makes to the gap is from HSE06 made self-consistent with it.", "In our tests on 16 gaps under 4 eV, HSE06 with the coupling was 0.2 eV narrower than measured on average, and it can be 1 eV narrower in an ionic crystal.", "Coordinates of k are in the reciprocal axes of the conventional cell.", "The remaining notes are on the crystal's structure and ground state.", "A real form can lie above another if it is made at high pressure or temperature. DFT can also misrank two forms, as r²SCAN puts rutile above anatase, and hcp Co above bcc."], "values": {"band_gap_eV": 5.29, "gap_type": "indirect", "valence_top_at": "zone-boundary point k = (1, 0, −0.5)", "conduction_bottom_at": "zone-boundary point k = (0, 0, 0.5)", "least_direct_gap_eV": 5.85, "least_direct_gap_at": "zone-boundary point k = (1, 0, 0)", "band_gap_with_spin_orbit_eV": 4.85, "least_direct_gap_with_spin_orbit_eV": 5.14}, "measured": ["Measured: band gap 4.55 eV (single crystal)."], "structure": {"cell": {"a": 7.09, "b": 5.079, "c": 6.546, "beta": 105.24}, "sites": [["Bi", "2a", 0, 0, 0], ["B", "2b", 0, 0.7148, 0.5], ["B", "4c", 0.2485, 0.5587, 0.3051], ["O", "4c", 0.0928, 0.8897, 0.6829], ["O", "4c", 0.1478, 0.5491, 0.4519], ["O", "4c", 0.2084, 0.7034, 0.1227]], "relaxed_in": "r²SCAN", "starting_structure": "a measured one from the Crystallography Open Database"}, "ground_state": {"method": "r²SCAN", "program": "dft", "energy_above_hull_meV_per_atom": 12, "band_gap_eV": 4.42, "band_gap_with_spin_orbit_eV": 3.99, "magnetic_order": "none"}, "notes_on_the_results": {"notes": ["The remaining notes are on the crystal's structure and ground state.", "The crystal lies 12 meV per atom above another structure of this formula, one from the Materials Project in space group Pca2_1."]}, "run_times": {"this_property": ["HSE06 single point with band energies, 2 runs (10 atoms): 7 s (48 k-points, bands at 3 k-points) and 8 s (30 k-points, bands at 4 k-points) on 16 vCPUs (AMD EPYC).", "HSE06+SOC single point with band energies (10 atoms, 30 k-points, bands at 4 k-points): 59 s on 16 vCPUs (AMD EPYC).", "Together these used 20 vCPU-minutes."]}}